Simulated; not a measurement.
{"formula": "C6H18Cl2MnN18O4", "space_group": "P3", "property": "refractive index and optical absorption", "method": {"name": "r²SCAN+rVV10 by independent particles, moved to HSE06's gap, without excitons, local fields, phonons or spin–orbit coupling", "program": "dft", "known_error": "We have no test on magnets, and in our tests on 54 other crystals with direct gaps over 1.2 eV, it missed the refractive index measured below the gap by 3% on average."}, "notes": ["In a magnet one shift for all transitions is crude, and those within an ion's own shell, which colour many such crystals, are missing.", "The onsets share the error of HSE06's gap. We have no test on such salts of divalent manganese, and in our tests on ten ionic halides without moments, to which it gave 4 to 6 eV, HSE06 was 1.1 to 2.6 eV narrower than the measured band gap.", "The remaining notes are on the crystal's structure and ground state.", "Without a U, the gap in r²SCAN+rVV10 of a compound with moments on an open d shell can be several times too narrow.", "r²SCAN+rVV10 can choose the wrong magnetic order, or give one to a crystal that really has none."], "caution": "Some of these results are doubtful; see the notes after them.", "values": {"refractive_index_at_long_wavelengths": 1.67, "electronic_permittivity": 2.78, "refractive_index_at_589_nm": 1.69, "refractive_index_at_589_nm_by_polarisation": {"across c": 1.67, "along c": 1.73}, "birefringence_at_long_wavelengths": 0.055, "birefringence_at_589_nm": 0.059, "abbe_number": 52, "onset_of_direct_absorption_at_1_per_μm_eV": 5.37, "onset_above_band_gap_eV": 0.31, "onset_of_direct_absorption_at_10_per_μm_eV": 6.23, "direct_absorption_at_589_nm_per_μm": 0, "efficiency_of_an_ideal_solar_cell_0.5_μm_thick_by_direct_absorption_percent": 0.0}, "structure": {"cell": {"a": 9.263, "c": 6.138}, "sites": [["Mn", "1a", 0, 0, -0.0084], ["C", "3d", 0.0637, 0.4103, 0.5997], ["C", "3d", 0.3277, 0.025, 0.9205], ["O", "1b", "1/3", "2/3", 0.8813], ["O", "3d", 0.1914, 0.6776, 0.1961], ["N", "3d", 0.0372, 0.2184, 0.8233], ["N", "3d", 0.0935, 0.2876, 0.6174], ["N", "3d", 0.2415, 0.1246, 0.2098], ["N", "3d", 0.3602, 0.0851, 0.1253], ["N", "3d", 0.4359, 0.0124, 0.7841], ["N", "3d", 0.4671, 0.3963, 0.8287], ["H", "3d", 0.0289, 0.6509, 0.8254], ["H", "3d", 0.0928, 0.4927, 0.4617], ["H", "3d", 0.2163, 0.0815, 0.3662], ["H", "3d", 0.2916, 0.251, 0.2118], ["H", "3d", 0.4811, 0.1616, 0.1714], ["H", "3d", 0.4806, 0.3314, 0.7032], ["Cl", "1b", "1/3", "2/3", 0.1171], ["Cl", "1c", "2/3", "1/3", 0.4234]], "relaxed_in": "r²SCAN+rVV10", "starting_structure": "a measured one from the Crystallography Open Database"}, "ground_state": {"method": "r²SCAN+rVV10", "program": "dft", "energy_above_hull_meV_per_atom": 440, "magnetic_order": "ferromagnetic", "kind_of_order_is_decided_in_this_method": false}, "notes_on_the_results": {"notes": ["Every transition is moved up by 1.76 eV, which makes the least direct gap 5.28 eV, as in HSE06. The band gap in HSE06 is 5.07 eV, and without a phonon or the flip of a spin nothing is absorbed between the two.", "The transition across r²SCAN+rVV10's least direct gap, at Γ, is forbidden or nearly so: its Kane energy 2|p|²/m is under 0.01 eV. The first transition at that point whose mean Kane energy is 1 eV or more lies 1.06 eV higher.", "Some polarisation reaches 1 per μm at 5.36 eV, but from 5.59 to 5.91 eV none does, and only at 6.18 eV do they all. By axis, it is first reached at 5.36 eV across c and 6.16 eV along c. In between, the strongest absorption falls back to 0.00 per μm, at 5.73 eV.", "Up to 12 eV, the mean ε₂, smoothed by 0.1 eV, has 5 peaks, of which the lowest in energy and the most prominent are 1.3 at 6.7 eV, 1.8 at 7.5 eV, 2.2 at 8.2 eV and 2.4 at 9.9 eV.", "A weaker band lies below the main absorption, and the onset at 1 per μm may be either's.", "The remaining notes are on the crystal's structure and ground state.", "Its volume ends 6% smaller than in the measured structure from which it began. The calculation leaves out thermal and zero-point expansion.", "The magnetic order is undecided, since the lowest states are too close to rank with confidence."]}, "run_times": {"this_property": ["HSE06 single point with band energies (49 atoms, 12 k-points, bands at 5 k-points, spin-polarised): 77 s on 16 vCPUs (AMD EPYC).", "r²SCAN+rVV10 single point with independent-particle optics (49 atoms, 96 k-points, 214 bands, k·p interpolation between the k-points, spin-polarised): 81 s on 16 vCPUs (AMD EPYC).", "r²SCAN+rVV10 single point with independent-particle optics (49 atoms, 96 k-points, 1 k-point for the optics, 78 empty bands, spin-polarised): 86 s on 16 vCPUs (AMD EPYC).", "Together these used 65 vCPU-minutes."]}}